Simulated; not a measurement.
{"formula": "AuF4", "space_group": "Fdd2", "property": "effective masses", "method": {"name": "r²SCAN without spin–orbit coupling or phonons, as the bare bands' conductivity masses, averaged over each edge's carriers at 300 K", "program": "The DFT code and BoltzTraP2 26.3.1", "known_error": "We have no test on magnets or on bands as narrow as its electrons' and holes', whose masses depend strongly on the functional, and whose real carriers often hop as small polarons."}, "notes": ["A carrier's mass is the harmonic mean over directions.", "The distance to the next band is the least at one k-point, among the states within 0.1 eV of the edge.", "The masses are averaged over magnetic domains.", "Spin–orbit coupling on its heavy atoms can change the masses markedly.", "The moments are held in their order, which a real crystal may have lost at 300 K. Another order, even of nearly the same energy, can halve or double a heavy mass.", "The remaining notes are on the crystal's structure and ground state.", "r²SCAN can choose the wrong magnetic order, or give one to a crystal that really has none."], "caution": "Some of these results are doubtful; see the notes after them.", "values": {"electron_mass_mₑ": 8.2, "electron_masses_by_direction_mₑ": {"along b": 6.0, "along a": 9.9, "along c": 10}, "electron_density_of_states_mass_mₑ": 9.9, "effective_density_of_conduction_states_at_300_K_per_cm3": 7.8e+20, "distance_to_the_next_conduction_band_of_its_spin_eV": 0.12, "hole_mass_mₑ": 7.4, "hole_masses_by_direction_mₑ": {"along b": 5.8, "along a": 7.9, "along c": 9.7}, "hole_density_of_states_mass_mₑ": 7.6, "effective_density_of_valence_states_at_300_K_per_cm3": 5.3e+20, "distance_to_the_next_valence_band_of_its_spin_eV": 0.09}, "structure": {"cell": {"a": 9.63, "b": 10.308, "c": 5.6}, "sites": [["Au", "8a", 0, 0, 0], ["F", "16b", 0.115, 0.0765, 0.2564], ["F", "16b", 0.116, 0.0756, 0.7658]], "relaxed_in": "r²SCAN", "starting_structure": "a calculated one from the Alexandria database"}, "ground_state": {"method": "r²SCAN", "program": "dft", "energy_above_hull_meV_per_atom": 39, "magnetic_order": "antiferromagnetic"}, "notes_on_the_results": {"notes": ["The gap of these bands, 0.64 eV, is well under HSE06's, 1.97, so their edges may be other states than the real ones, or have other shapes.", "The magnetic cell is twice as large as the crystal's primitive cell. That folds the bands, so the next band can be the same one, brought from another wavevector.", "The remaining notes are on the crystal's structure and ground state.", "In its magnetic order, a distortion strains the crystal by up to 0.2% and shifts atoms by up to 0.01 Å, which is averaged out in the structure that is given.", "Without a U, the gap in r²SCAN of a compound with moments on an open d shell can be several times too narrow."]}, "run_times": {"this_property": ["r²SCAN single point with band energies, 5 runs (20 atoms, 128 k-points, spin-polarised): from 28 s (bands at 2 k-points) to 95 s (bands at 320 k-points) on 16 vCPUs (AMD EPYC), summing to 6.0 min.", "BoltzTraP2, band interpolation and Boltzmann transport (20 atoms, 14 bands, 360 irreducible k-points): 7 s on 4 vCPUs (AMD EPYC).", "Together these used 96 vCPU-minutes."]}}